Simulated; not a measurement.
{"formula": "C9H14O3", "space_group": "P-1", "property": "Bader charges", "method": {"name": "r²SCAN+rVV10, with Bader's analysis of the density", "program": "our DFT code", "known_error": "In our tests on over 100 crystals, our DFT code's and VASP's mean charges of an element differed by 0.01 e in the median, and by about 0.3 e at most, in perchlorates, where our DFT code's match a calculation with all the electrons."}, "notes": ["Sites are numbered by element in the order of the structure's list, and are given only where an element's atoms differ by 0.05 e or more.", "A Bader charge is not an oxidation state: in a salt it's usually smaller, and in an alloy it also counts how the atoms share the space.", "Our own script averages the atoms' charges, and gives any maximum of the density on a bond between two like atoms of a non-metal or metalloid to those atoms.", "The remaining notes are on the crystal's structure and ground state.", "In a crystal of molecules, the gap in r²SCAN+rVV10 was typically 35 to 45% narrower than by G₀W₀ in our tests."], "values": {"mean_charges_e": {"C": 0.15, "H": 0.17, "O": -1.22}, "charges_of_unlike_sites_e": {"C1": -0.04, "C2": -0.02, "C3": 0.49, "C4": 0.48, "C5": -0.02, "C6": -0.02, "C7": -0.03, "C8": 0.5, "C9": -0.02, "H1": 0.08, "H2": 0.06, "H3": 0.03, "H4": 0.01, "H5": 0.02, "H6": 0.09, "H7": 0.64, "H8": 0.66, "H9": 0.07, "H10": 0.01, "H11": 0.03, "H12": 0.63, "H13": 0.01, "H14": 0.01}, "mean_basin_volumes_Å3": {"C": 10.1, "H": 5.8, "O": 16.0}}, "structure": {"cell": {"a": 7.369, "b": 8.126, "c": 8.149, "alpha": 88.25, "beta": 80.36, "gamma": 67.51}, "sites": [["C", "2i", 0.0022, 0.474, 0.1694], ["C", "2i", 0.0775, 0.8355, 0.4156], ["C", "2i", 0.1083, 0.1093, 0.4826], ["C", "2i", 0.1404, 0.3747, 0.884], ["C", "2i", 0.1431, 0.3488, 0.0532], ["C", "2i", 0.186, 0.9441, 0.398], ["C", "2i", 0.2831, 0.7922, 0.9787], ["C", "2i", 0.3482, 0.7874, 0.7918], ["C", "2i", 0.4754, 0.6018, 0.7199], ["H", "2i", 0.0036, 0.4527, 0.3014], ["H", "2i", 0.1373, 0.7066, 0.3504], ["H", "2i", 0.1915, 0.7135, 1.0102], ["H", "2i", 0.1947, 0.9287, 0.0266], ["H", "2i", 0.2169, 0.8444, 0.7306], ["H", "2i", 0.2558, 0.2313, 0.0937], ["H", "2i", 0.2483, 0.2625, 0.6603], ["H", "2i", 0.3364, 0.1713, 0.3884], ["H", "2i", 0.3313, 0.899, 0.3195], ["H", "2i", 0.4131, 0.7378, 0.0409], ["H", "2i", 0.3929, 0.5147, 0.7419], ["H", "2i", 0.3879, 1.0187, 0.7789], ["H", "2i", 0.3923, 0.4543, 0.221], ["H", "2i", 0.4776, 0.3955, 0.4142], ["O", "2i", 0.2097, 0.2209, 0.4708], ["O", "2i", 0.2836, 0.2499, 0.7732], ["O", "2i", 0.4685, 0.8925, 0.7519]], "relaxed_in": "r²SCAN+rVV10", "starting_structure": "a measured one from the Crystallography Open Database"}, "ground_state": {"method": "r²SCAN+rVV10", "program": "our DFT code", "energy_above_hull_meV_per_atom": 132, "magnetic_order": "none"}, "run_times": {"this_property": ["Our DFT code, r²SCAN+rVV10 single point with Bader charges (52 atoms, 100 k-points): 32 s on 16 vCPUs (Intel Xeon)."]}}